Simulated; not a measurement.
{"property": "adsorption energy", "adsorbate": "C2H4", "adsorbate_name": "ethylene", "adsorbate_formula": "C2H4", "surface": "bare Al(111)", "series": ["Adsorption of C2H4 on the close-packed faces of bare metals, changing the metal"], "definition": "The energy of the slab with one adsorbate, less those of the relaxed clean slab and the free adsorbate, so that a negative one means binding. It has no zero-point, thermal or spin–orbit term.", "method": "Plane-wave PAW DFT, with a dipole correction and Gaussian smearing of 0.2 eV, extrapolated to none. r²SCAN+rVV10 relaxed the slabs at a cutoff of 570 eV with a shifted 2×2 mesh, and their energies are single points with a Γ-centred 3×3 mesh. rev-vdW-DF2, vdW-DF2 and RPBE each relaxed the lowest structure and its references again, with no search of its own (so a looser form may be lower in it) and with the slab scaled to its own lattice, at 510 eV (570 for vdW-DF2). The free adsorbate is in a box, at Γ with 0.01 eV of smearing. The DFT code's cutoffs are the middle of a smooth edge, and its single points have its search for lower electronic states. The slab's runs have no spin.", "slab": "The slab was cut from the bulk crystal, with 4 atomic layers. The lowest 2 are held at the bulk's places. Its cell has 64 Al, and one adsorbate on one side, which is 0.91 per nm².", "search": "The learned potential PET-MAD with D3 and another learned potential proposed poses from 208 starts and 48 further moves. DFT took a few steps in 10 trials, and went on to relax 3. The search was for the whole molecule, and didn't look for its reactions, whose products may lie much lower. Starts were put in contact, so a barrier may lie between the gas and a structure here.", "known_errors": "Against 16 measured energies of NH₃ and small organic molecules on Cu, Ag, Au and Pt, r²SCAN+rVV10 failed our check. It missed them by 0.22 eV on average (31% of their mean), always binding too strongly, and changes between like cases by 0.22 eV (42%). The other methods' errors in the energies were 11% in rev-vdW-DF2, 34% in vdW-DF2 and 55% in RPBE (4 cases). Against the RPA on its own structures, on Cu, Ru, Mo and TiN, r²SCAN+rVV10 bound molecules more strongly by 0.42 eV on average (44%, in 38 cases), and atoms and radicals by 0.45 eV (12%, in 17). rev-vdW-DF2 did so by 21% and 13%. In 70 random cases, two searches that were at least as thorough as this one differed by over 0.05 eV in five (by up to 1.2 eV, or about 50%), and in a sixth only one of them found a minimum with the molecule whole. So a lower structure is missed in a few per cent or more. In 25 cases, 1.3 to 2 times the area moved the energy by 0.02 eV on average (1%), and 0.19 at most. On ten metallic faces two more held layers moved CO's and O's energies by 0.06 eV on average (2%), and by 0.13 at most.", "doubts": ["Some of these results are doubtful; see the notes after them."], "adsorption_energy_eV": {"r²SCAN+rVV10": -0.44, "rev-vdW-DF2": -0.5, "vdW-DF2": -0.18, "RPBE": 0.02}, "agreement": "The functionals disagree on the sign, which is negative only in r²SCAN+rVV10, rev-vdW-DF2 and vdW-DF2. They span 0.52 eV, or 118% of r²SCAN+rVV10's value.", "in_r²SCAN+rVV10": {"geometry": {"about": "A bond here is a distance within 0.4 Å of the sum of two covalent radii, or 0.3 Å with H.", "binding": "2 of its C are each bonded to 1 Al of the surface.", "bonds_to_the_surface": {"adsorbate C (which had bonds to 1 C and 2 H) to surface Al": {"ang": [2.04, 2.04], "bond_index_ICOBI": [0.73, 0.73]}}, "height_of_its_lowest_C_over_the_outermost_Al_ang": 2.24, "its_most_changed_bonds_free_and_adsorbed_ang": {"C–C": [[1.325, 1.531]], "C–H": [[1.083, 1.094], [1.083, 1.094], [1.084, 1.094], [1.084, 1.093]]}, "largest_move_in_the_slab_but_for_H_ang": {"Al": 0.34}, "shortest_distance_to_its_periodic_images_ang": 8.64}, "parts_of_the_energy_eV": {"straining_the_slab": 0.31, "straining_the_adsorbate": 2.31, "joining_the_two_in_those_shapes": -3.06}, "rVV10's_term_within_the_whole_eV": -0.16, "bader_charges_e": {"warning": "Some basins in these runs were ill defined or lay off the nuclei, so these charges are less sure than usual.", "net_on_the_adsorbate's_atoms": -1.3, "at_its_closest_bonds_before_and_after": {"adsorbate C (which had bonds to 1 C and 2 H)": [-0.03, -0.63], "surface Al": [0.01, 0.9]}}, "dipole_of_the_free_adsorbate_debye": 0.0, "work_function_clean_and_covered_eV": [4.17, 4.15], "vibrations": {"about": "Harmonic and unscaled. The slab is fixed but for atoms bonded to the adsorbate (unless 6.5 or more times as heavy as their partner), so some modes are partly the slab's. The zero-point change is with all of it fixed. The adsorbed list has only modes with over 12% of their kinetic energy on the adsorbate. Modes against the surface are rough, and those under 100 cm⁻¹ aren't listed.", "free_per_cm": [3224, 3194, 3133, 3119, 1683, 1470, 1380, 1245, 1078, 973, 967, 831], "adsorbed_per_cm": [3070, 3046, 3007, 2992, 1414, 1408, 1215, 1063, 1026, 966, 912, 567, 561, 545, 495, 244, 149, 107, 105, 103], "change_of_zero_point_energy_on_adsorption_eV": 0.01}, "other_relaxed_structures": [{"binding": "No atom of it is within bonding distance of the surface, and it has no ordinary hydrogen bond.", "energy_from_the_same_zero_eV": -0.24}], "structure": {"about": "In Å, from the slab's nearest atom, with z along the outward normal.", "cell_ang": [[11.281, 0.0, 0.0], [-5.641, 9.77, 0.0], [0.0, 0.0, 28.0]], "adsorbate": ["C 0.70 -0.02 1.92", "C 2.23 -0.01 1.91", "H 0.28 0.85 2.44", "H 0.29 -0.91 2.39", "H 2.65 -0.90 2.41", "H 2.64 0.87 2.42"], "nearest_atoms_of_the_slab": ["Al 0.00 0.00 0.00", "Al 2.95 0.00 0.00", "Al 1.48 -2.47 -0.45", "Al 1.48 2.50 -0.40", "Al -1.35 -2.45 -0.39", "Al 4.31 -2.46 -0.38", "Al 4.31 2.45 -0.39", "Al -1.36 2.47 -0.37", "Al -2.77 -0.02 -0.35", "Al 5.72 -0.01 -0.34"]}}, "as_the_other_functionals_relaxed_it": {"rev-vdW-DF2": {"lattice_longer_by_percent": 1.3, "bond_from_its_C_to_Al_ang": 2.05}, "vdW-DF2": {"lattice_longer_by_percent": 2.6, "binding": "2 of its C are each bonded to 1 Al of the surface. Within the slab 3 Al–Al bonds opened.", "bond_from_its_C_to_Al_ang": 2.03}, "RPBE": {"lattice_longer_by_percent": 1.9, "bond_from_its_C_to_Al_ang": 2.07}}, "orbital_levels_from_the_vacuum_eV": {"about": "An empty level within 1.2 eV of the vacuum is left out.", "r²SCAN+rVV10": {"free_adsorbate": {"highest_filled": -6.95}}}, "notes_on_the_results": {"doubts": ["In vdW-DF2 the adsorbate moved the slab otherwise than in r²SCAN+rVV10, by up to 0.8 Å."]}, "runs_below": "They are those on the slab with its adsorbate, and any that ran out of memory. The references' had like inputs, and are left out with their warnings. The first steps were stopped after six on purpose, which the DFT code can call a failure.", "run_times": ["relaxations with a learned potential, and not DFT (70 atoms): 6 s on one shared H100.", "search for poses with the learned potential PET-MAD-S 1.6.0 and D3 (70 atoms): 729 s on 16 vCPUs (Intel Xeon).", "r²SCAN+rVV10 first steps from several poses in the DFT code, 3 runs (70 atoms): 240 to 495 s each on 8 vCPUs (AMD EPYC, Intel Xeon).", "r²SCAN+rVV10 relaxation, 2 runs (70 atoms): 61 to 66 s each on 8 vCPUs (AMD EPYC, Intel Xeon).", "r²SCAN+rVV10 forces at displaced structures, for vibrations, in the DFT code (70 atoms): 1,337 s on 8 vCPUs (AMD EPYC).", "r²SCAN+rVV10 single point, 2 runs (70 atoms): 77 to 358 s each on 8 vCPUs (Intel Xeon).", "rev-vdW-DF2 relaxation (70 atoms): 51 s on 8 vCPUs (AMD EPYC).", "rev-vdW-DF2 single point (70 atoms): 57 s on 8 vCPUs (Intel Xeon).", "vdW-DF2 relaxation (70 atoms): 146 s on 8 vCPUs (AMD EPYC).", "vdW-DF2 single point (70 atoms): 66 s on 8 vCPUs (Intel Xeon).", "RPBE relaxation (70 atoms): 47 s on 8 vCPUs (Intel Xeon).", "RPBE single point (70 atoms): 62 s on 8 vCPUs (Intel Xeon)."]}